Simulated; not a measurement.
{"formula": "Zr2Cr30P19", "space_group": "P-6", "property": "magnetic ground state among collinear orders", "method": {"name": "r²SCAN", "program": "dft", "known_error": "On metals of V to Ni other than oxides and halides in our tests, it told rightly whether a magnet has a net moment or is an antiferromagnet in 82 of 96, made strong magnets' net moments 14% too large on average, and gave moments to 13 of 22 that have no magnetic order. Its competing phases and elements may have used any of our builds. Put on one zero, their energies agreed within 0.13 meV per atom in nine of ten, but about one magnetic run in fifty ended in another state."}, "notes": ["The moments are spins alone, and a site's is that within a sphere whose radius is about 0.4 of its atom's shortest bond.", "A label such as Zr1 counts that element's sites, in the structure's order.", "r²SCAN puts the magnetic metals Cr, Fe and Co too low in energy beside many of their compounds, so one that has been made can seem unstable, most of all where that element is among its competing phases.", "Plain r²SCAN's moments in the antiferromagnetic metals that we tested were about right where the measured ones are large, but 1 to 2 μB too high where those are about 2 μB or less. Plain r²SCAN also gives moments, small or large, to many metals that have no magnetic order.", "r²SCAN's large moments on Cr made several metals' volumes over 5% too large in our tests."], "caution": "Some of these results are doubtful; see the notes after them.", "structure": {"cell": {"a": 14.727, "c": 3.489}, "sites": [["Zr", "1a", 0, 0, 0], ["Zr", "1d", "1/3", "2/3", 0.5], ["Cr", "3j", 0.077, 0.2653, 0], ["Cr", "3j", 0.1742, 0.4878, 0], ["Cr", "3j", 0.2703, 0.1315, 0], ["Cr", "3j", 0.4027, 0.0478, 0], ["Cr", "3j", 0.4848, 0.265, 0], ["Cr", "3k", 0.022, 0.8453, 0.5], ["Cr", "3k", 0.0625, 0.5375, 0.5], ["Cr", "3k", 0.1495, 0.7489, 0.5], ["Cr", "3k", 0.3765, 0.3128, 0.5], ["Cr", "3k", 0.576, 0.1906, 0.5], ["P", "1e", "2/3", "1/3", 0], ["P", "3j", 0.0349, 0.7506, 0], ["P", "3j", 0.1799, 0.6502, 0], ["P", "3j", 0.4931, 0.4285, 0], ["P", "3k", 0.0756, 0.3791, 0.5], ["P", "3k", 0.1534, 0.0183, 0.5], ["P", "3k", 0.3923, 0.154, 0.5]], "relaxed_in": "r²SCAN", "starting_structure": "a calculated one from the Materials Project"}, "values": {"magnetic_order": "antiferromagnetic", "kind_of_order_is_decided_in_this_method": true, "net_moment_μB_per_formula_unit": 0.0, "site_moments_μB": {"Zr1": [0.03, -0.03], "Cr1": [2.29, -2.29, 2.08, -2.08, 1.88, -1.88], "Cr2": [2.37, -2.37, 1.62, -1.62, 1.48, -1.48], "Cr3": [2.15, -2.15, 2.11, -2.11, 1.76, -1.76], "Cr4": [2.07, -2.07, 2.01, -2.01, 1.56, -1.56], "Cr5": [2.23, -2.23, 1.83, -1.83, 1.42, -1.42], "Cr6": [1.46, -1.46, 1.38, -1.38, 1.19, -1.19], "Cr7": [2.35, -2.35, 2.24, -2.24, 2.03, -2.03], "Cr8": [2.27, -2.27, 2.22, -2.22, 2.13, -2.13], "Cr9": [2.27, -2.27, 2.2, -2.2, 2.15, -2.15], "Cr10": [2.88, -2.88, 2.82, -2.82, 2.75, -2.75], "P1": [0.04, -0.04], "P2": [0.05, -0.05, 0.0], "P3": [0.07, -0.07, 0.0], "P5": [0.06, -0.06, 0.0], "P6": [0.08, -0.08, 0.0]}, "list_of_orders": [{"order": "the ground state's order (spins opposed in 2/3 of the Cr1–Cr3 pairs at 2.68 Å, 2/3 of the Cr5–Cr9 pairs at 2.68 Å, 2/3 of the Cr7–Cr8 pairs at 2.71 Å and 1/3 of the Cr2–Cr8 pairs at 2.73 Å)", "energy_meV_per_magnetic_atom": -36}, {"order": "spins opposed in 2/3 of the Cr1–Cr3 pairs at 2.68 Å, 1/3 of the Cr5–Cr9 pairs at 2.68 Å, 2/3 of the Cr7–Cr8 pairs at 2.71 Å and none of the Cr2–Cr8 pairs at 2.73 Å", "energy_meV_per_magnetic_atom": -32}, {"order": "spins opposed in 2/3 of the Cr1–Cr3 pairs at 2.68 Å, 1/3 of the Cr5–Cr9 pairs at 2.68 Å, 2/3 of the Cr7–Cr8 pairs at 2.71 Å and 2/3 of the Cr2–Cr8 pairs at 2.73 Å", "energy_meV_per_magnetic_atom": -28}, {"order": "spins opposed in none of the Cr1–Cr3 pairs at 2.68 Å, all of the Cr5–Cr9 pairs at 2.68 Å, none of the Cr7–Cr8 pairs at 2.71 Å and none of the Cr2–Cr8 pairs at 2.73 Å", "energy_meV_per_magnetic_atom": 0}, {"order": "spins opposed in all of the Cr1–Cr3 pairs at 2.68 Å, all of the Cr7–Cr8 pairs at 2.71 Å and all of the Cr2–Cr8 pairs at 2.73 Å (1.6 to 2.7 μB on only 9/10 of the Cr)", "energy_meV_per_magnetic_atom": 2.3}]}, "ground_state": {"method": "r²SCAN", "program": "dft", "energy_above_hull_meV_per_atom": 36}, "notes_on_the_results": {"notes": ["By their coarse meshes of k-points, the list's energies can be several meV off.", "Spins are opposed in 2/3 of the Cr1–Cr3 pairs at 2.68 Å and in 2/3 of the Cr5–Cr9 pairs at 2.68 Å.", "This is the lowest state found from 106 collinear starts. The list's distances and energies, per Cr, are from rougher runs with fewer k-points, on one structure close to the final one. With the two compared states relaxed and with the full k-points, this state lies 28 meV per Cr below the state that parallel spins led to. Some spins of a parallel start turned over by themselves, so there is no relaxed parallel state to compare with. The list leaves out further states, from −27 up.", "By our own fit to the orders' energies, the couplings compete. So a non-collinear order, which this search leaves out, is likely to be lower.", "In its magnetic order, a distortion shifts atoms by up to 0.07 Å, which is averaged out in the structure that is given."]}}